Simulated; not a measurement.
{"formula": "Ga2O3", "space_group": "C2/m", "property": "orbital make-up of the electronic states", "method": {"name": "r²SCAN, with Löwdin's projections of the states", "program": "our DFT code", "known_error": "In our tests on 61 crystals, our DFT code and VASP agreed within 0.05 eV on a centre and 1 point on a share nine times in ten, but another choice of orbitals often changes a share by 10 to 60% of itself, and typically moves a centre by 0.1 eV, or by 0.3 for an early metal's d and 0.7 for a metal's p."}, "notes": ["Our DFT code projects the states on free atoms' orbitals, made orthogonal by Löwdin's method, and our own script averages over energy, so counts and shares are approximate.", "A shell's centre is the mean energy of the middle 80% of its filled states, over all its element's atoms, and its marks are the means around their 10% and 90% points. Its count includes its share of the bonds, so a formally empty shell has one too.", "What a shell has below the lowest energy that is counted, as in the 2s bands of N, O and F, is left out, so its count can be short.", "Energies are from the valence-band top, and states are counted down to −12 eV, or −17 for Ga 4s. A shell may have gaps between its marks, so its centre is a mean and needn't be a level. Weight in a distant band can pull a mark far out, and the centre too.", "The shares of the highest filled and the lowest empty state are means over any states that are degenerate with them. Those within 0.3 eV can differ, since a flatter band nearby can outweigh that state.", "The rest of the states lies in shells that aren't named, such as most elements' outer s, or in no orbital, as between the atoms.", "The remaining notes are on the crystal's structure and ground state.", "The gap in r²SCAN is typically 20 to 30% too narrow, by our tests."], "structure": {"cell": {"a": 12.257, "b": 3.039, "c": 5.808, "beta": 103.8}, "sites": [["Ga", "4i", 0.0905, 0, 0.2948], ["Ga", "4i", 0.3413, 0, 0.1855], ["O", "4i", 0.1642, 0, 0.6091], ["O", "4i", 0.1733, 0, 0.0635], ["O", "4i", 0.4963, 0, 0.7562]], "relaxed_in": "r²SCAN", "starting_structure": "a measured one from the Crystallography Open Database"}, "values": {"filled_shells": {"Ga 4s": {"electrons_per_atom": 0.5, "centre_eV": -5.64, "lower_mark_eV": -7.1, "upper_mark_eV": -3.4}, "Ga 4p": {"electrons_per_atom": 0.7, "centre_eV": -3.41, "lower_mark_eV": -5.5, "upper_mark_eV": -1.7}, "O 2p": {"electrons_per_atom": 4.9, "centre_eV": -2.41, "lower_mark_eV": -5.6, "upper_mark_eV": -0.5}}, "shares_within_0.3_eV_of_the_valence_band_top_percent": {"O 2p": 98, "the rest": 2}, "shares_within_0.3_eV_of_the_conduction_band_bottom_percent": {"Ga 4s": 60, "O 2p": 5, "Ga 4p": 4, "the rest": 31}, "shares_of_the_highest_filled_state_percent": {"O 2p": 98, "Ga 4p": 1, "the rest": 1}, "shares_of_the_lowest_empty_state_percent": {"Ga 4s": 65, "Ga 4p": 1, "O 2p": 1, "the rest": 32}}, "ground_state": {"method": "r²SCAN", "program": "our DFT code", "energy_above_hull_meV_per_atom": 0, "magnetic_order": "none"}, "run_times": {"this_property": ["Our DFT code, r²SCAN single point with density of states (10 atoms, 405 k-points, 3,610-point k-mesh for the density of states): 36 s on 16 vCPUs (Intel Xeon)."]}}